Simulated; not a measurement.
{"formula": "MoMnRh6", "space_group": "P4/mmm", "property": "Bader charges", "method": {"name": "r²SCAN, with Bader's analysis of the density", "program": "our DFT code", "known_error": "In our tests on over 100 crystals, our DFT code's and VASP's mean charges of an element differed by 0.01 e in the median, and by about 0.3 e at most, in perchlorates, where our DFT code's match a calculation with all the electrons."}, "notes": ["A Bader charge is not an oxidation state: in a salt it's usually smaller, and in an alloy it also counts how the atoms share the space.", "Our own script averages the atoms' charges, and gives any maximum of the density on a bond between two like atoms of a non-metal or metalloid to those atoms.", "Electrons between the atoms, as in an electride, count as an atom's unless the density has a maximum there.", "The remaining notes are on the crystal's structure and ground state.", "r²SCAN can give a metal moments that are too large, or that the real one lacks, and can choose the wrong order."], "caution": "The crystal's structure or ground state is in some doubt; see the notes after the results.", "values": {"mean_charges_e": {"Mo": 1.06, "Mn": 0.91, "Rh": -0.33}, "mean_basin_volumes_Å3": {"Mo": 12.3, "Mn": 10.0, "Rh": 14.8}}, "structure": {"cell": {"a": 5.398, "c": 3.815}, "sites": [["Mo", "1a", 0, 0, 0], ["Mn", "1c", 0.5, 0.5, 0], ["Rh", "2f", 0, 0.5, 0], ["Rh", "4k", 0.2472, 0.2472, 0.5]], "relaxed_in": "r²SCAN", "starting_structure": "a calculated one from the Alexandria database"}, "ground_state": {"method": "r²SCAN", "program": "our DFT code", "energy_above_hull_meV_per_atom": 0, "magnetic_order": "antiferromagnetic"}, "notes_on_the_results": {"notes": ["The remaining notes are on the crystal's structure and ground state.", "A non-collinear magnetic order, of which none was calculated, is likely to be lower."]}, "run_times": {"this_property": ["Our DFT code, r²SCAN single point with Bader charges (32 atoms, 256 k-points, spin-polarised): 1.9 min on 16 vCPUs (AMD EPYC)."]}}